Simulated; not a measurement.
{"material": "amorphous Al₀.₆Hf₀.₄O₁.₇ on GaN", "family": "amorphous insulators on GaN and silicon carbide", "design": {"channel": "GaN", "host": "Al", "guest": "Hf", "share": 0.4, "nitrogen": 0}, "what": "one cell of amorphous Al₀.₆Hf₀.₄O₁.₇", "formula": "Al24Hf16O68", "method": "Quenched from the melt with the learned potential PET-MAD, which also gave the vibrations, and relaxed with its cell in r²SCAN (our DFT code). The gap with vibrations is from one snapshot, so its difference from the gap at rest is noisy. A gap is at Γ. It passes over one filled level for every 20 anions, and up to as many empty ones that are spread over fewer than ten atoms. The optical permittivity is from r²SCAN in VASP.", "check_against_measurements": {"summary": "Barriers for holes were compared with 18 photoemission values from three groups, mostly of simple oxides on GaN. A change of insulator within one group's values was 0.63 eV off, against 1.03 eV for predicting no change, but among the metal oxides alone it was hardly better than predicting no change. Barriers for electrons failed the same check (1.6 eV off, no better than no change), and oxynitrides, the interface's own dipole and the other properties are unchecked.", "properties": {"barrier for holes": {"bar": "missed, with an error in a change of 0.63 eV, where 0.5 was allowed and predicting no change gives 1.03", "least_change_taken_as_resolved": "0.65 eV"}}, "failed": {"barrier for electrons": "an error in a change of 1.63 eV, against a bar of 0.50 and 1.60 for predicting no change"}}, "known_limit": "Against 12 measured cases on GaN and SiC, ten of this method's conduction edges were within about 0.8 eV, as often high as low. MgO's was about 3 eV too low, and that of an oxide of Al and Ti 1.5 eV too high. So a change in the barrier for electrons between insulators was no better than predicting none.", "caveats": ["By our own rule, a cell is partly crystallised if its cations' strongest Bragg peak is over half a perfect crystal's. Glassy ones have 0.15 to 0.4 of it, and some lie between.", "The hybrid's gaps of these glasses can miss those of real films by about 2 eV either way. Silica's is 9.9 eV against a measured 8.9 (Afanas'ev and Stesmans, 2000), and MgO's barriers on GaN are 2.3 eV for holes and 0.1 for electrons, against a measured 1.2 and 2.8 (Supardan and colleagues, 2019)."], "quench_ps": 14.7, "partly_crystallised": false, "density_g_cm3": 6.014, "optical_permittivity_zz": 3.375, "gap_ev": {"r2scan": 4.835, "hse06": 5.924, "dielectric_dependent_pbe0": 7.135, "dielectric_dependent_pbe0_with_vibrations": 6.744}, "cations": {"Al": {"anions_around": 4.542, "median_bond_angstrom": 1.802}, "Hf": {"anions_around": 6.688, "median_bond_angstrom": 2.127}}, "largest_force_left_ev_angstrom": 0.021, "structure_from_learned_potential": {"lattice_angstrom": [[10.849, 0.0, 0.0], [0.0, 10.849, 0.0], [0.0, 0.0, 10.849]], "sites_fractional": [["Al", 0.5387, 0.4618, 0.0996], ["O", 0.5795, 0.9146, 0.8893], ["O", 0.0894, 0.5808, 0.3862], ["Al", 0.6275, 0.827, 0.0221], ["Hf", 0.3074, 0.0044, 0.9258], ["O", 0.8715, 0.5772, 0.1113], ["O", 0.2, 0.622, 0.9608], ["Hf", 0.2727, 0.2277, 0.4832], ["O", 0.9159, 0.0701, 0.3209], ["O", 0.9957, 0.7555, 0.9497], ["O", 0.3925, 0.9983, 0.095], ["O", 0.4319, 0.6173, 0.8444], ["O", 0.1272, 0.9144, 0.2822], ["O", 0.2997, 0.2254, 0.6718], ["Hf", 0.2176, 0.8834, 0.625], ["Al", 0.4311, 0.6397, 0.5179], ["Hf", 0.7384, 0.0097, 0.2723], ["O", 0.6854, 0.1353, 0.9061], ["Al", 0.6541, 0.2488, 0.7888], ["Al", 0.145, 0.1672, 0.7025], ["O", 0.2071, 0.5893, 0.6973], ["Al", 0.3753, 0.6689, 0.9981], ["Al", 0.8502, 0.5854, 0.569], ["Hf", 0.5456, 0.1221, 0.0851], ["O", 0.5993, 0.5411, 0.2237], ["O", 0.2339, 0.1453, 0.3016], ["O", 0.4307, 0.1557, 0.9275], ["Hf", 0.0568, 0.6156, 0.8153], ["O", 0.8805, 0.3064, 0.012], ["O", 0.8614, 0.6041, 0.8155], ["O", 0.1811, 0.517, 0.2004], ["O", 0.0252, 0.462, 0.9228], ["Al", 0.1371, 0.231, 0.2023], ["Al", 0.423, 0.854, 0.1703], ["O", 0.0939, 0.0126, 0.7047], ["Hf", 0.4661, 0.8022, 0.7721], ["O", 0.054, 0.299, 0.748], ["O", 0.6136, 0.9293, 0.1466], ["O", 0.85, 0.5931, 0.4018], ["Hf", 0.6719, 0.5092, 0.3798], ["Al", 0.3355, 0.5188, 0.7584], ["O", 0.6021, 0.9082, 0.6456], ["Al", 0.0048, 0.9934, 0.2089], ["Al", 0.8222, 0.1572, 0.9976], ["Hf", 0.0568, 0.2701, 0.9348], ["Hf", 0.8828, 0.2521, 0.383], ["O", 0.0011, 0.5462, 0.6264], ["Al", 0.2346, 0.4716, 0.0459], ["O", 0.8138, 0.3923, 0.2873], ["O", 0.8991, 0.3541, 0.5263], ["Hf", 0.1891, 0.7305, 0.3035], ["Al", 0.366, 0.2639, 0.8201], ["Al", 0.2564, 0.9912, 0.3443], ["O", 0.3899, 0.5169, 0.0661], ["Al", 0.0427, 0.362, 0.5952], ["O", 0.7315, 0.1456, 0.4249], ["O", 0.9433, 0.1042, 0.9037], ["O", 0.043, 0.3308, 0.2945], ["O", 0.5041, 0.7409, 0.0768], ["O", 0.4505, 0.168, 0.4728], ["O", 0.7625, 0.7566, 0.9795], ["O", 0.2524, 0.018, 0.5034], ["O", 0.7512, 0.3756, 0.7981], ["O", 0.5497, 0.111, 0.2751], ["O", 0.3419, 0.3455, 0.3453], ["O", 0.0862, 0.7916, 0.742], ["O", 0.3464, 0.8147, 0.9154], ["O", 0.8065, 0.74, 0.6135], ["O", 0.516, 0.3005, 0.1458], ["O", 0.8195, 0.9095, 0.7964], ["Hf", 0.9614, 0.5127, 0.265], ["O", 0.5884, 0.3584, 0.4093], ["O", 0.182, 0.317, 0.0705], ["Hf", 0.8237, 0.4738, 0.9532], ["Hf", 0.5952, 0.0683, 0.5138], ["O", 0.1979, 0.1534, 0.8691], ["O", 0.1844, 0.4209, 0.5139], ["O", 0.3203, 0.6057, 0.4035], ["O", 0.6607, 0.128, 0.6799], ["O", 0.7399, 0.1338, 0.1317], ["O", 0.8763, 0.8968, 0.1622], ["O", 0.4461, 0.5201, 0.6332], ["O", 0.5814, 0.6751, 0.4679], ["O", 0.0477, 0.1246, 0.1207], ["O", 0.3609, 0.8686, 0.3205], ["O", 0.6282, 0.6959, 0.7677], ["Al", 0.8946, 0.7446, 0.085], ["Al", 0.1408, 0.5974, 0.5442], ["O", 0.638, 0.4875, 0.9691], ["O", 0.0463, 0.7198, 0.1733], ["O", 0.6718, 0.9123, 0.4215], ["O", 0.7072, 0.511, 0.5961], ["Al", 0.6713, 0.795, 0.5372], ["O", 0.2886, 0.4023, 0.8629], ["Al", 0.6776, 0.9957, 0.7835], ["Al", 0.4937, 0.2673, 0.3195], ["Hf", 0.6063, 0.5055, 0.749], ["Al", 0.2368, 0.4709, 0.352], ["O", 0.0948, 0.2067, 0.5431], ["O", 0.157, 0.7616, 0.4972], ["O", 0.3493, 0.961, 0.7461], ["O", 0.379, 0.7662, 0.6104], ["Al", 0.7808, 0.7457, 0.7949], ["O", 0.1412, 0.9246, 0.9834], ["O", 0.5158, 0.3321, 0.7783], ["Hf", 0.0051, 0.9326, 0.8465], ["Al", 0.1436, 0.7633, 0.0388], ["O", 0.2831, 0.7559, 0.1336]]}, "structure_after_r2scan": {"lattice_angstrom": [[10.982, 0.203, -0.055], [0.203, 10.805, 0.114], [-0.055, 0.114, 10.69]], "sites_fractional": [["Al", 0.5394, 0.4556, 0.104], ["O", 0.5755, 0.9155, 0.8831], ["O", 0.0833, 0.582, 0.3865], ["Al", 0.6275, 0.8291, 0.022], ["Hf", 0.303, 0.0045, 0.9297], ["O", 0.8723, 0.5779, 0.1161], ["O", 0.2019, 0.6233, 0.958], ["Hf", 0.27, 0.2224, 0.4845], ["O", 0.9343, 0.0771, 0.3048], ["O", 0.9935, 0.7547, 0.9457], ["O", 0.3962, 0.9936, 0.102], ["O", 0.4343, 0.6196, 0.8449], ["O", 0.1339, 0.9164, 0.2722], ["O", 0.2895, 0.2225, 0.6749], ["Hf", 0.2086, 0.8827, 0.6269], ["Al", 0.4297, 0.6461, 0.5145], ["Hf", 0.7591, 0.0151, 0.2664], ["O", 0.6788, 0.1339, 0.9055], ["Al", 0.6531, 0.2481, 0.7824], ["Al", 0.137, 0.1676, 0.7063], ["O", 0.2078, 0.5951, 0.6971], ["Al", 0.3801, 0.6706, 0.0008], ["Al", 0.849, 0.57, 0.5696], ["Hf", 0.5467, 0.1167, 0.0868], ["O", 0.5944, 0.5271, 0.234], ["O", 0.2416, 0.1432, 0.2991], ["O", 0.4242, 0.1524, 0.9287], ["Hf", 0.056, 0.6146, 0.8158], ["O", 0.8793, 0.3084, 0.0143], ["O", 0.8615, 0.6018, 0.8137], ["O", 0.19, 0.5205, 0.202], ["O", 0.0252, 0.4636, 0.9298], ["Al", 0.1459, 0.2355, 0.2019], ["Al", 0.4116, 0.845, 0.1757], ["O", 0.0833, 0.0166, 0.7026], ["Hf", 0.4641, 0.8063, 0.7688], ["O", 0.0497, 0.3024, 0.7508], ["O", 0.6356, 0.9421, 0.1345], ["O", 0.84, 0.5917, 0.3996], ["Hf", 0.6743, 0.4879, 0.3888], ["Al", 0.3376, 0.5248, 0.7589], ["O", 0.6, 0.9097, 0.6343], ["Al", 0.0177, 0.9988, 0.1882], ["Al", 0.8138, 0.1649, 0.9939], ["Hf", 0.0555, 0.2696, 0.9435], ["Hf", 0.9083, 0.2417, 0.4046], ["O", 0.0052, 0.5516, 0.6292], ["Al", 0.2402, 0.4738, 0.0465], ["O", 0.8201, 0.3784, 0.3002], ["O", 0.9005, 0.3815, 0.5281], ["Hf", 0.183, 0.7274, 0.3024], ["Al", 0.3682, 0.2662, 0.817], ["Al", 0.2563, 0.9874, 0.3455], ["O", 0.3937, 0.5172, 0.0668], ["Al", 0.044, 0.3739, 0.5995], ["O", 0.7599, 0.1385, 0.4323], ["O", 0.9349, 0.1039, 0.9061], ["O", 0.0512, 0.3308, 0.2968], ["O", 0.5073, 0.7455, 0.0843], ["O", 0.4429, 0.1573, 0.4756], ["O", 0.7615, 0.7542, 0.98], ["O", 0.2382, 0.0199, 0.5036], ["O", 0.7457, 0.3736, 0.8019], ["O", 0.5639, 0.1077, 0.2891], ["O", 0.3421, 0.343, 0.35], ["O", 0.0806, 0.7938, 0.7399], ["O", 0.3486, 0.8159, 0.917], ["O", 0.8016, 0.7306, 0.6094], ["O", 0.5111, 0.2951, 0.1503], ["O", 0.8149, 0.907, 0.7899], ["Hf", 0.9529, 0.5068, 0.2744], ["O", 0.5918, 0.3368, 0.4217], ["O", 0.1894, 0.321, 0.0694], ["Hf", 0.8223, 0.4782, 0.9567], ["Hf", 0.6053, 0.0715, 0.4976], ["O", 0.1877, 0.1486, 0.8724], ["O", 0.1847, 0.4202, 0.5175], ["O", 0.3128, 0.6046, 0.4102], ["O", 0.6593, 0.1291, 0.6732], ["O", 0.7374, 0.1488, 0.1332], ["O", 0.8877, 0.907, 0.1484], ["O", 0.4457, 0.5242, 0.6325], ["O", 0.5763, 0.6773, 0.4633], ["O", 0.0633, 0.1356, 0.1094], ["O", 0.36, 0.8609, 0.3286], ["O", 0.6266, 0.6958, 0.768], ["Al", 0.8959, 0.7466, 0.0822], ["Al", 0.1411, 0.6014, 0.5436], ["O", 0.6383, 0.4873, 0.9756], ["O", 0.0457, 0.7229, 0.1699], ["O", 0.6853, 0.9118, 0.4115], ["O", 0.7016, 0.5086, 0.5967], ["Al", 0.6707, 0.7921, 0.526], ["O", 0.293, 0.4057, 0.8619], ["Al", 0.6723, 0.9942, 0.7756], ["Al", 0.4913, 0.2628, 0.3242], ["Hf", 0.602, 0.5072, 0.7514], ["Al", 0.2366, 0.4699, 0.3551], ["O", 0.0794, 0.2135, 0.5374], ["O", 0.1509, 0.7657, 0.4941], ["O", 0.3378, 0.9631, 0.7465], ["O", 0.3739, 0.7701, 0.6088], ["Al", 0.7782, 0.7436, 0.7853], ["O", 0.1362, 0.9229, 0.9851], ["O", 0.5135, 0.3311, 0.776], ["Hf", 0.9963, 0.9343, 0.8445], ["Al", 0.1416, 0.761, 0.0362], ["O", 0.2823, 0.7518, 0.1334]]}, "run_times": ["r²SCAN and HSE06 on the channel's crystal in our DFT code (4 atoms): 11 s on 16 vCPUs (Intel Xeon).", "melt, quench and vibrations of the glass with PET-MAD, 6 runs (108 atoms): 1,012 to 2,528 s each on 4 vCPUs (AMD EPYC, Intel Xeon).", "r²SCAN relaxation of the glass in our DFT code, 6 runs (108 atoms): 90 to 277 s each on 16 vCPUs (AMD EPYC, Intel Xeon).", "levels of the glass in our DFT code, once with HSE06 and twice with dielectric-dependent PBE0, 6 runs (108 atoms): 257 to 540 s each on 16 vCPUs (AMD EPYC, Intel Xeon).", "melt and quench of the insulator on the channel with PET-MAD, 10 runs (293 atoms): 744 to 1,775 s each on 16 vCPUs (AMD EPYC, Intel Xeon).", "r²SCAN relaxation of the stack in our DFT code, 10 runs (383 atoms): 344 to 1,208 s each on 16 vCPUs (AMD EPYC, Intel Xeon)."]}